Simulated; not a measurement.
{"series": "As on Ga's site in different crystals, at a charge of +2, as a scatterer of heat", "what_changes": "the host, in order of its own conductivity", "about": "These values are gathered from the members' own records, and the series may have further members that aren't given here. A pair of members is compared in the methods that have both. The methods disagree on it if two put it in opposite orders, each by more than any stated margin, and it's otherwise too close to tell if one is within that margin. Signs are counted likewise. A percentage is null where the mean size is within the margin. Agreement between methods doesn't show that they're right.", "quantities": [{"quantity": "the thermal resistivity that 1e20 defects per cm³ add at 300 K, in m K/kW", "methods_and_checks": ["Each value is from VASP's force constants in that method, our T-matrix for one defect, and phono3py's Boltzmann equation, with our own sum over the three lowest branches. HSE06 and PBEsol take part of their force constants from r²SCAN, so the three aren't independent. Scattering by free carriers is left out, and for dopants that give them the measured added resistivity is typically four times r²SCAN's. For other impurities r²SCAN's is typically off by a factor of 1.6, either way. Both missed our pass mark of 1.5. Defects nearly always lower the conductivity, so the tally of signs says little here."], "members": [{"member": "α-Ga2O3", "r²SCAN": 3.85, "HSE06": 4.32, "PBEsol": 3.8}, {"member": "β-Ga2O3", "note": "It's at 4i (0.3412, 0, 0.1853).", "r²SCAN": 4.38, "HSE06": 4.72, "PBEsol": 4.51}, {"member": "ordered InGaZnO4", "r²SCAN": 4.27, "HSE06": 4.46, "PBEsol": 4.46}, {"member": "GaP", "r²SCAN": 2.77, "HSE06": 2.67, "PBEsol": 3.14}, {"member": "GaN", "r²SCAN": 1.53, "HSE06": 1.49, "PBEsol": 1.53}], "agreement": {"all methods": {"on_each_member's_sign": {"agree": 5, "disagree": 0}, "on_each_pair's_order": {"agree": 10, "disagree": 0}}, "HSE06 against r²SCAN": {"on_each_member's_sign": {"agree": 5, "disagree": 0}, "on_each_pair's_order": {"agree": 10, "disagree": 0}, "mean_difference": 0.172, "mean_absolute_difference_as_percent_of_the_mean_size": 6.8, "mean_absolute_difference_in_changes_between_members_as_percent_of_their_mean_size": 21.1}, "PBEsol against r²SCAN": {"on_each_member's_sign": {"agree": 5, "disagree": 0}, "on_each_pair's_order": {"agree": 10, "disagree": 0}, "mean_difference": 0.128, "mean_absolute_difference_as_percent_of_the_mean_size": 4.4, "mean_absolute_difference_in_changes_between_members_as_percent_of_their_mean_size": 14.3}}}, {"quantity": "the fall in the conductivity, as a mean over directions, at 300 K with 1e20 defects per cm³, in per cent", "methods_and_checks": ["Each value is from VASP's force constants in that method, our T-matrix for one defect, and phono3py's Boltzmann equation, with our own sum over the three lowest branches. HSE06 and PBEsol take part of their force constants from r²SCAN, so the three aren't independent. Scattering by free carriers is left out, and for dopants that give them the measured added resistivity is typically four times r²SCAN's. For other impurities r²SCAN's is typically off by a factor of 1.6, either way. Both missed our pass mark of 1.5. Defects nearly always lower the conductivity, so the tally of signs says little here."], "members": [{"member": "α-Ga2O3", "r²SCAN": 5.9, "HSE06": 5.9, "PBEsol": 5.4}, {"member": "β-Ga2O3", "note": "It's at 4i (0.3412, 0, 0.1853).", "r²SCAN": 7.7, "HSE06": 7.2, "PBEsol": 7.2}, {"member": "ordered InGaZnO4", "r²SCAN": 9.5, "HSE06": 10.2, "PBEsol": 9.4}, {"member": "GaP", "r²SCAN": 22.1, "HSE06": 23.2, "PBEsol": 23.6}, {"member": "GaN", "r²SCAN": 26.6, "HSE06": 25.9, "PBEsol": 25.3}], "agreement": {"margin": 1.0, "all methods": {"on_each_member's_sign": {"agree": 5, "disagree": 0}, "on_each_pair's_order": {"agree": 10, "disagree": 0}}, "HSE06 against r²SCAN": {"on_each_member's_sign": {"agree": 5, "disagree": 0}, "on_each_pair's_order": {"agree": 10, "disagree": 0}, "mean_difference": 0.12, "mean_absolute_difference_as_percent_of_the_mean_size": 4.2, "mean_absolute_difference_in_changes_between_members_as_percent_of_their_mean_size": 8.6}, "PBEsol against r²SCAN": {"on_each_member's_sign": {"agree": 5, "disagree": 0}, "on_each_pair's_order": {"agree": 10, "disagree": 0}, "mean_difference": -0.18, "mean_absolute_difference_as_percent_of_the_mean_size": 5.4, "mean_absolute_difference_in_changes_between_members_as_percent_of_their_mean_size": 10.8}}}, {"quantity": "the guest's mean stiffness against being moved alone, as a change in per cent from that of the atom that it replaces", "methods_and_checks": ["Each value is from VASP's force constants in that method, our T-matrix for one defect, and phono3py's Boltzmann equation, with our own sum over the three lowest branches. HSE06 and PBEsol take part of their force constants from r²SCAN, so the three aren't independent. Scattering by free carriers is left out, and for dopants that give them the measured added resistivity is typically four times r²SCAN's. For other impurities r²SCAN's is typically off by a factor of 1.6, either way. Both missed our pass mark of 1.5."], "members": [{"member": "α-Ga2O3", "r²SCAN": 85.0, "HSE06": 102.0, "PBEsol": 90.0}, {"member": "β-Ga2O3", "note": "It's at 4i (0.3412, 0, 0.1853).", "r²SCAN": 84.0, "HSE06": 103.0, "PBEsol": 89.0}, {"member": "ordered InGaZnO4", "r²SCAN": 93.0, "HSE06": 110.0, "PBEsol": 93.0}, {"member": "GaP", "r²SCAN": 15.0, "HSE06": 22.0, "PBEsol": 14.0}, {"member": "GaN", "r²SCAN": 70.0, "HSE06": 80.0, "PBEsol": 70.0}], "agreement": {"margin": 2.0, "all methods": {"on_each_member's_sign": {"agree": 5, "disagree": 0}, "on_each_pair's_order": {"agree": 9, "disagree": 0, "too_close_to_tell": 1}}, "HSE06 against r²SCAN": {"on_each_member's_sign": {"agree": 5, "disagree": 0}, "on_each_pair's_order": {"agree": 9, "disagree": 0, "too_close_to_tell": 1}, "mean_difference": 14.0, "mean_absolute_difference_as_percent_of_the_mean_size": 20.2, "mean_absolute_difference_in_changes_between_members_as_percent_of_their_mean_size": 18.1}, "PBEsol against r²SCAN": {"on_each_member's_sign": {"agree": 5, "disagree": 0}, "on_each_pair's_order": {"agree": 9, "disagree": 0, "too_close_to_tell": 1}, "mean_difference": 1.8, "mean_absolute_difference_as_percent_of_the_mean_size": 3.2, "mean_absolute_difference_in_changes_between_members_as_percent_of_their_mean_size": 9.9}}}]}